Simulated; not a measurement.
{"formula": "Sr2InGa3", "space_group": "Cm", "property": "orbital make-up of the electronic states", "method": {"name": "r²SCAN, with Löwdin's projections of the states", "program": "our DFT code", "known_error": "In our tests on 61 crystals, our DFT code and VASP agreed within 0.05 eV on a centre and 1 point on a share nine times in ten, but another choice of orbitals often changes a share by 10 to 60% of itself, and typically moves a centre by 0.1 eV, or by 0.3 for an early metal's d and 0.7 for a metal's p."}, "notes": ["Our DFT code projects the states on free atoms' orbitals, made orthogonal by Löwdin's method, and our own script averages over energy, so counts and shares are approximate.", "A shell's centre is the mean energy of the middle 80% of its filled states, over all its element's atoms, and its marks are the means around their 10% and 90% points. Its count includes its share of the bonds, so a formally empty shell has one too.", "Energies are from the Fermi level, and states are counted down to −17 eV. A shell may have gaps between its marks, so its centre is a mean and needn't be a level. Weight in a distant band can pull a mark far out, and the centre too.", "Densities of states are of both spins, and are converged to about 5%, except beside narrow peaks and in dips. Those at the Fermi level are averaged over about 0.1 eV, so beside a steep edge they take in its tail.", "The rest of the states lies in shells that aren't named, such as most elements' outer s, or in no orbital, as between the atoms. Most metals' empty p shells aren't projected on, so their neighbours' counts and shares take in part of that weight.", "The empty d shell of Sr is projected on for the shares, and not for the counts.", "The d shell of Sr is wide enough to take in part of the neighbours' states, so its weight at the Fermi level can be too high.", "These states are calculated without spin–orbit coupling, which would split In 5p."], "values": {"filled_shells": {"In 5s": {"electrons_per_atom": 1.2, "centre_eV": -6.04, "lower_mark_eV": -8.6, "upper_mark_eV": -2.8}, "In 5p": {"electrons_per_atom": 2.4, "centre_eV": -2.69, "lower_mark_eV": -7.0, "upper_mark_eV": -0.8}, "Ga 4s": {"electrons_per_atom": 1.2, "centre_eV": -6.55, "lower_mark_eV": -8.8, "upper_mark_eV": -3.0}, "Ga 4p": {"electrons_per_atom": 2.5, "centre_eV": -2.7, "lower_mark_eV": -6.8, "upper_mark_eV": -0.8}}, "states_at_the_fermi_level_per_eV_per_atom": 0.18, "mean_states_per_eV_per_atom_in_ranges_from_the_fermi_level": {"−1.5 to 0 eV": 0.36, "−0.3 to 0 eV": 0.18, "0 to 0.3 eV": 0.22, "0 to 1.5 eV": 0.52}, "shares_at_the_fermi_level_percent": {"Ga 4p": 41, "Sr 4d": 27, "In 5p": 13, "Ga 4s": 11, "In 5s": 2, "the rest": 6}, "states_at_the_fermi_level_per_eV_per_atom_of_its_element": {"Sr 4d": 0.14, "In 5s": 0.024, "In 5p": 0.14, "Ga 4s": 0.039, "Ga 4p": 0.15}}, "structure": {"cell": {"a": 11.148, "b": 4.825, "c": 7.869, "beta": 134.68}, "sites": [["Sr", "2a", 0, 0, 0], ["Sr", "2a", 0.0928, 0, 0.5905], ["In", "2a", 0.3872, 0, 0.5725], ["Ga", "2a", 0.387, 0, 0.1975], ["Ga", "2a", 0.6984, 0, 0.3804], ["Ga", "2a", 0.7173, 0, 0.0438]], "relaxed_in": "r²SCAN", "starting_structure": "a calculated one from the Alexandria database"}, "ground_state": {"method": "r²SCAN", "program": "our DFT code", "energy_above_hull_meV_per_atom": 61, "magnetic_order": "none"}, "notes_on_the_results": {"notes": ["Within 1.5 eV of the Fermi level the density of states, per eV and atom and averaged over about 0.1 eV, is highest (0.72) at +1.45 eV. Within 1.5 eV of the Fermi level it is lowest (0.17) at −0.15 eV."]}, "run_times": {"this_property": ["Our DFT code, r²SCAN single point with density of states, 2 runs (6 atoms, 9×9×9 k-mesh, 16×16×16 k-mesh for the density of states): 87 to 96 s each on 16 vCPUs (AMD EPYC).", "Of these, the runs added for the analysis of the shells (methods run: r²SCAN) used 26 vCPU-minutes.", "Of these, the runs added for the analysis of the Fermi level (methods run: r²SCAN) used 23 vCPU-minutes.", "A calculation may also rest on runs that weren't added for it."]}}